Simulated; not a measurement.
{"formula": "KNaSnS2", "space_group": "C2/m", "property": "orbital make-up of the electronic states", "method": {"name": "r²SCAN+rVV10, with Löwdin's projections of the states", "program": "our DFT code", "known_error": "In our tests on 61 crystals, our DFT code and VASP agreed within 0.05 eV on a centre and 1 point on a share nine times in ten, but another choice of orbitals often changes a share by 10 to 60% of itself, and typically moves a centre by 0.1 eV, or by 0.3 for an early metal's d and 0.7 for a metal's p."}, "notes": ["Our DFT code projects the states on free atoms' orbitals, made orthogonal by Löwdin's method, and our own script averages over energy, so counts and shares are approximate.", "A shell's centre is the mean energy of the middle 80% of its filled states, over all its element's atoms, and its marks are the means around their 10% and 90% points. Its count includes its share of the bonds, so a formally empty shell has one too.", "Energies are from the valence-band top, and states are counted down to −17 eV. A shell may have gaps between its marks, so its centre is a mean and needn't be a level. Weight in a distant band can pull a mark far out, and the centre too.", "The shares of the highest filled and the lowest empty state are means over any states that are degenerate with them. Those within 0.3 eV can differ, since a flatter band nearby can outweigh that state.", "The rest of the states lies in shells that aren't named, such as most elements' outer s, or in no orbital, as between the atoms. Most metals' empty p shells aren't projected on, so their neighbours' counts and shares take in part of that weight.", "These states are calculated without spin–orbit coupling, which would split Sn 5p.", "The remaining notes are on the crystal's structure and ground state.", "The gap in r²SCAN+rVV10 is typically 20 to 30% too narrow, by our tests."], "caution": "The crystal's structure or ground state is in some doubt; see the notes after the results.", "values": {"filled_shells": {"K 3p": {"electrons_per_atom": 6.0, "centre_eV": -13.7, "lower_mark_eV": -13.8, "upper_mark_eV": -13.5}, "Sn 5s": {"electrons_per_atom": 1.6, "centre_eV": -5.84, "lower_mark_eV": -10.8, "upper_mark_eV": -0.7}, "Sn 5p": {"electrons_per_atom": 2.1, "centre_eV": null, "lower_mark_eV": null, "upper_mark_eV": -0.5}, "S 3p": {"electrons_per_atom": 4.9, "centre_eV": -1.77, "lower_mark_eV": -4.1, "upper_mark_eV": -0.4}}, "shares_within_0.3_eV_of_the_valence_band_top_percent": {"S 3p": 74, "Sn 5p": 13, "Sn 5s": 8, "the rest": 5}, "shares_within_0.3_eV_of_the_conduction_band_bottom_percent": {"Sn 5p": 52, "S 3p": 19, "Sn 5s": 6, "the rest": 23}, "shares_of_the_highest_filled_state_percent": {"S 3p": 70, "Sn 5p": 14, "Sn 5s": 11, "the rest": 6}, "shares_of_the_lowest_empty_state_percent": {"Sn 5p": 64, "S 3p": 13, "Sn 5s": 2, "the rest": 20}}, "structure": {"cell": {"a": 20.026, "b": 3.94, "c": 7.206, "beta": 103.07}, "sites": [["K", "4i", 0.0678, 0, 0.2871], ["Na", "4i", 0.2507, 0, 0.7324], ["Sn", "4i", 0.4017, 0, 0.2048], ["S", "4i", 0.161, 0, 0.9978], ["S", "4i", 0.3381, 0, 0.4555]], "relaxed_in": "r²SCAN+rVV10", "starting_structure": "a calculated one from the Alexandria database"}, "ground_state": {"method": "r²SCAN+rVV10", "program": "our DFT code", "energy_above_hull_meV_per_atom": 59, "magnetic_order": "none"}, "notes_on_the_results": {"notes": ["Part of Sn 5p lies far down, among the s bands, which pull its lower mark down to −11.3 eV, and can pull its centre too, which comes out at −3.11 eV, so neither is given as a value.", "The highest energy at which K 3p holds most of the states is −13.55 eV, and the next band begins 0.70 eV above that.", "The remaining notes are on the crystal's structure and ground state.", "The crystal's relaxation moved far from the starting structure."]}, "run_times": {"this_property": ["Our DFT code, r²SCAN+rVV10 single point with density of states (10 atoms, 196 k-points, 1,568-point k-mesh for the density of states): 70 s on 16 vCPUs (Intel Xeon)."]}}